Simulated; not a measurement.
{"formula": "La2Cu3AuGe4", "space_group": "P-4m2", "property": "plasma frequency and Fermi velocity", "method": {"name": "r²SCAN", "program": "The DFT code and BoltzTraP2 26.3.1", "known_error": "In our tests on 28 metals, its plasma frequencies missed the measured ones by 13% in the median and were mostly too high, most of all in the magnets Fe and FeSn, at 1.7 and 2.6 times the measured."}, "notes": ["BoltzTraP2 interpolated the bands from 660 irreducible k-points. The sums over the Fermi surface are at 300 K, without spin–orbit coupling. The plasma frequency is Drude's, unscreened. All electrons are taken to have one mean free path λ, which isn't calculated. Correlations that make electrons heavier are left out."], "structure": {"cell": {"a": 4.323, "c": 10.061}, "sites": [["La", "2g", 0, 0.5, 0.2549], ["Cu", "1a", 0, 0, 0], ["Cu", "2g", 0, 0.5, 0.6208], ["Au", "1b", 0.5, 0.5, 0], ["Ge", "1c", 0.5, 0.5, 0.5], ["Ge", "1d", 0, 0, 0.5], ["Ge", "2g", 0, 0.5, 0.8613]], "relaxed_in": "r²SCAN", "starting_structure": "a calculated one from the Alexandria database"}, "values": {"plasma_frequency_eV": 3.95, "rms_fermi_velocity_1e5_m_per_s": 5.81, "resistivity_times_mean_free_path_1e-16_ohm_m2": 19.5, "lowest_plasma_frequency_eV": 3.52, "highest_plasma_frequency_eV": 4.15, "resistivity_times_mean_free_path_along_best_axis_1e-16_ohm_m2": 17.2, "resistivity_times_mean_free_path_along_worst_axis_1e-16_ohm_m2": 26.8}, "ground_state": {"method": "r²SCAN", "program": "dft", "energy_above_hull_meV_per_atom": 25, "magnetic_order": "none"}, "notes_on_the_results": {"notes": ["The plasma frequency is 4.15 eV in the ab plane and 3.52 along c, with a root mean square of 3.95. On their own k-mesh, these sums have 0.33 states per eV and atom at the Fermi level.", "The resistivity times λ is 17.2 × 10⁻¹⁶ Ω m² in the ab plane and 26.8 along c, with a harmonic mean of 19.5."]}, "run_times": {"this_property": ["r²SCAN single point with band energies (10 atoms, 256 k-points, bands at 50 k-points): 24 s on 4 vCPUs (AMD EPYC).", "r²SCAN single point with band energies, 6 runs (10 atoms, 256 k-points): from 14 s (bands at 126 k-points) to 35 s (bands at 660 k-points) on 16 vCPUs, summing to 2.9 min.", "BoltzTraP2, band interpolation and Boltzmann transport, 4 runs (10 atoms, 6 bands): from 4 s (50 irreducible k-points) to 9 s (660 irreducible k-points) on 4 vCPUs (AMD EPYC), summing to 26 s.", "Together these used 49 vCPU-minutes."]}}